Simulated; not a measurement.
{"formula": "Sc2CrRh9", "space_group": "P4/mmm", "property": "magnetic moments under pressure", "method": {"name": "r²SCAN, from cells of slightly less and more volume with the shape and atoms relaxed, at 0 K", "program": "dft", "known_error": "In our tests of r²SCAN on three strongly magnetic metals, the net moment's fall with pressure was within 12% of the measured one in two of them, but three times too small in YFe₂, and in 29 crystals whose d ln m/d ln V was 1 or more, another meta-GGA found no magnetic order in half, and typically differed by a factor of two in the rest."}, "notes": ["The remaining notes are on the crystal's structure and ground state.", "r²SCAN puts the magnetic metals Cr, Fe and Co too low in energy beside many of their compounds, so one that has been made can seem unstable, most of all where that element is among its competing phases.", "r²SCAN can give a metal moments that are too large, or that the real one lacks, and can choose the wrong order."], "structure": {"cell": {"a": 3.852, "c": 11.632}, "sites": [["Sc", "2g", 0, 0, 0.3328], ["Cr", "1a", 0, 0, 0], ["Rh", "1c", 0.5, 0.5, 0], ["Rh", "2e", 0, 0.5, 0.5], ["Rh", "2h", 0.5, 0.5, 0.3293], ["Rh", "4i", 0, 0.5, 0.1569]], "relaxed_in": "r²SCAN", "starting_structure": "a calculated one from the Alexandria database"}, "values": {"log_moment_slope_with_log_volume": 1.29, "hydrostatic_bulk_modulus_GPa": 214}, "ground_state": {"method": "r²SCAN", "program": "dft", "energy_above_hull_meV_per_atom": 8, "magnetic_order": "antiferromagnetic"}, "notes_on_the_results": {"notes": ["With 2% less and more volume (steps of 0.02 in ln V), and the shape and atoms relaxed, in the same magnetic order, the pressure changes by +4.48 and −4.07 GPa, which is a bulk modulus of 214 GPa. Each 1% of volume changes a by 0.33% and c by 0.34%.", "The integral of the spin density's size, which is 0.30 μB per atom, changes by −2.63% when squeezed and by +2.52% when stretched, so d ln m/d ln V is 1.29."]}, "run_times": {"this_property": ["r²SCAN relaxation in a fixed cell, 5 runs (24 atoms, 294 k-points, spin-polarised): from 33 s (2 steps) to 2.1 min (4 steps) on 16 vCPUs, summing to 7.2 min."]}}